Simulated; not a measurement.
{"formula": "Bi3RuO7", "space_group": "C222_1", "property": "relaxed structure and formation energy", "method": {"name": "r²SCAN", "program": "dft", "known_error": "On oxides and halides in our tests, it missed measured formation enthalpies by 0.07 eV per atom and volumes by 1% on average. Its competing phases and elements may have used any of our builds. Put on one zero, their energies agreed within 0.13 meV per atom in nine of ten, but about one magnetic run in fifty ended in another state."}, "notes": ["A learned potential took the relaxation's first steps, and DFT finished it. No distortion of lower symmetry was looked for, except any that an order of spins or orbitals brings, so the crystal may be unstable against one.", "The values with spin–orbit coupling rest on a further run, with no atom moved and the spins started along c. All the others leave it out. In our tests on four compounds of Pb, formation energies lay 0.12 eV per atom below measured enthalpies on average without the coupling, and 0.03 below with it.", "The hull is built from a list of measured and predicted phases of these elements, in the same method. Most of those were relaxed by a learned potential and then loosely by DFT, which in a few left the potential's cell as it was.", "In our tests the cohesive energies of 22 transition metals missed by 0.4 eV per atom on average, and a compound carries its elements' errors in proportion.", "Without spin–orbit coupling, which lowers free atoms of Tl, Pb, Bi and Po, the cohesive energy is too high.", "A label such as Bi1 counts that element's sites, in the structure's order.", "The formation energy is relative to rhombohedral Bi, hcp Ru and O₂ molecules.", "Our list of phases has no other structure of this formula, so none was compared.", "Its gap is called direct or indirect in the zone of the magnetic cell, which is twice as large as the crystal's primitive cell and folds its bands.", "The magnetic orders were compared without spin–orbit coupling, which is strong on Ru, and can change which is lowest.", "r²SCAN can choose the wrong magnetic order, or give one to a crystal that really has none."], "caution": "Some of these results are doubtful; see the notes after them.", "values": {"formation_energy_eV_per_atom": -1.235, "energy_above_hull_meV_per_atom": 14, "cohesive_energy_eV_per_atom": 4.24, "band_gap_eV": 0.38, "gap_is_direct": false, "least_direct_gap_eV": 0.52, "density_g_per_cm3": 8.9, "volume_Å3_per_atom": 14.24, "magnetic_order": "antiferromagnetic", "kind_of_order_is_decided_in_this_method": true, "net_moment_μB_per_formula_unit": 0.0, "formation_energy_with_spin_orbit_eV_per_atom": -1.1, "band_gap_with_spin_orbit_eV": 0.31, "dimensions_of_bonding": 3, "is_polar": false, "nearest_neighbours_Å": {"Ru–O": 1.92, "Bi–O": 2.26}, "neighbours": {"Bi1": "6 O (2 at 2.39, 2 at 2.40 and 2 at 2.41 Å)", "Bi2": "7 O at 2.26 to 2.70 Å", "Ru": "6 O (2 at 1.92, 2 at 1.96 and 2 at 2.02 Å) [RuO₆ octahedron, angles 80 to 95°]", "O1 and O3": "4 Bi at 2.27 to 2.41 Å", "O2": "2 Ru at 1.96 Å (146° apart) and 2 Bi at 2.70 Å", "O4": "1 Ru at 1.92 Å and 2 Bi at 2.31 and 2.46 Å", "O5": "1 Ru at 2.02 Å and 3 Bi (1 at 2.26, 1 at 2.39 and 1 at 2.55 Å)"}, "shortest_distances_of_other_pairs_Å": {"Bi–Ru": 3.56, "Bi–Bi": 3.63, "Ru–Ru": 3.75}, "lowest_mixture_of_other_formulas": [{"formula": "Bi7Ru3O18", "space_group": "Cm", "share_of_atoms": 0.849, "formation_energy_eV_per_atom": -1.242, "structure_is_by_analogy": true}, {"formula": "Bi2O3", "space_group": "P2_1/c", "share_of_atoms": 0.151, "formation_energy_eV_per_atom": -1.284, "structure_is_from": "the Materials Project"}], "energy_above_that_mixture_meV_per_atom": 14}, "structure": {"cell": {"a": 7.784, "b": 10.733, "c": 7.5}, "sites": [["Bi", "4a", 0.0438, 0, 0], ["Bi", "8c", 0.2354, 0.2629, 0.7585], ["Ru", "4a", 0.5012, 0, 0], ["O", "4b", 0, 0.1358, 0.25], ["O", "4b", 0, 0.5527, 0.25], ["O", "4b", 0, 0.862, 0.25], ["O", "8c", 0.1684, 0.3715, 0.0389], ["O", "8c", 0.1983, 0.3816, 0.4671]], "relaxed_in": "r²SCAN", "before_relaxation": {"source": "a calculated one from the Alexandria database", "space_group": "C222_1", "cell": {"a": 7.858, "b": 10.784, "c": 7.555}, "sites": [["Bi", "4a", 0.0432, 0, 0], ["Bi", "8c", 0.2341, 0.2653, 0.7574], ["Ru", "4a", 0.5015, 0, 0], ["O", "4b", 0, 0.1357, 0.25], ["O", "4b", 0, 0.5533, 0.25], ["O", "4b", 0, 0.861, 0.25], ["O", "8c", 0.1723, 0.3706, 0.0347], ["O", "8c", 0.1985, 0.3799, 0.4704]]}}, "notes_on_the_results": {"notes": ["Through its 6 O, Bi1 shares edges with 6 Bi and 1 Ru, and corners with 4 Bi (Bi–O–Bi 113 to 120°). Through its 7 O, Bi2 shares edges with 5 Bi and 2 Ru, and corners with 3 Bi and 2 Ru. Through its 6 O, Ru shares edges with 5 Bi, and corners with 4 Bi and 2 Ru (Ru–O–Ru 146°).", "The relaxed crystal is itself among the listed phases, one from Alexandria.", "Spin–orbit coupling changes the gap by at most a third, and on average narrows the direct gaps by under a third of the least one, so the bands are taken not to be inverted by it. Its band edges weren't searched for again with spin–orbit coupling, so its gap with that may be too wide.", "Without a U, the gap in r²SCAN of a compound with moments on an open d shell can be several times too narrow."]}, "run_times": {"relaxation_and_ground_state": ["The learned potential PET-MAD, first guess at the structure, which DFT may not use (22 atoms): 14 s on 4 vCPUs (AMD EPYC).", "r²SCAN single point, 2 runs (22 atoms): 23 s (90 k-points, light settings) and 30 s (36 k-points, spin-polarised) on 4 vCPUs (AMD EPYC).", "r²SCAN single point, 14 runs (spin-polarised): from 16 s (22 atoms, 90 k-points, light settings) to 64 s (22 atoms, 300 k-points) on 16 vCPUs, summing to 7.6 min.", "r²SCAN relaxation (22 atoms, 128 k-points, spin-polarised, 8 steps): 2.9 min on 4 vCPUs (AMD EPYC 9R45).", "r²SCAN relaxation, 2 runs (44 atoms, spin-polarised): 57 s (36 k-points, 7 steps) and 82 s (32 k-points, 8 steps) on 16 vCPUs (AMD EPYC).", "r²SCAN single point with band energies, 4 runs (44 atoms, spin-polarised): from 36 s (24 k-points, bands at 14 k-points) to 1.7 min (72 k-points, bands at 73 k-points) on 16 vCPUs (AMD EPYC), summing to 5.0 min.", "r²SCAN+SOC single point with band energies (44 atoms, 24 k-points, bands at 14 k-points): 8.8 min on 16 vCPUs (AMD EPYC).", "Together these used 6.6 vCPU-hours."]}}